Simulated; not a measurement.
{"formula": "Ca2Fe2C3", "space_group": "C2/m", "property": "magnetic ground state among collinear orders", "method": {"name": "r²SCAN", "program": "dft", "known_error": "On metals of V to Ni other than oxides and halides in our tests, it told rightly whether a magnet has a net moment or is an antiferromagnet in 82 of 96, made strong magnets' net moments 14% too large on average, and gave moments to 13 of 22 that have no magnetic order. Its competing phases and elements may have used any of our builds. Put on one zero, their energies agreed within 0.13 meV per atom in nine of ten, but about one magnetic run in fifty ended in another state."}, "notes": ["r²SCAN puts the magnetic metals Cr, Fe and Co too low in energy beside many of their compounds, so one that has been made can seem unstable, most of all where that element is among its competing phases."], "values": {"magnetic_order": "none", "kind_of_order_is_decided_in_this_method": true, "net_moment_μB_per_formula_unit": 0.0}, "structure": {"cell": {"a": 9.951, "b": 3.367, "c": 6.27, "beta": 123.58}, "sites": [["Ca", "4i", 0.431, 0, 0.6623], ["Fe", "4i", 0.1972, 0, 0.0784], ["C", "2a", 0, 0, 0], ["C", "4i", 0.2032, 0, 0.7745]], "relaxed_in": "r²SCAN", "starting_structure": "a calculated one from the Alexandria database"}, "ground_state": {"method": "r²SCAN", "program": "dft", "energy_above_hull_meV_per_atom": 200}, "notes_on_the_results": {"notes": ["No lower state came from starting with parallel or opposed spins."]}}